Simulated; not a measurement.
{"formula": "Rb2TiO3", "space_group": "Cmcm", "property": "refractive index and optical absorption", "method": {"name": "r²SCAN by independent particles, moved to HSE06's gap, without excitons, local fields, phonons or spin–orbit coupling", "program": "dft", "known_error": "In our tests on 54 crystals with direct gaps over 1.2 eV, it missed the refractive index measured below the gap by 3% on average, while Abbe numbers were about a quarter too high, and absorption near the edge was often only half the measured."}, "notes": ["The onsets share the error of HSE06's gap. In our tests on 35 oxides of early transition metals to which it gave over 4 eV, HSE06's gap was always wider than the measured one, mostly an edge of absorption, by 1.0 eV on average.", "Coordinates of k are in the reciprocal axes of the conventional cell.", "The remaining notes are on the crystal's structure and ground state.", "In a wide-gap oxide of Ti, V, Nb, Ta, Mo or W, the gap in r²SCAN is typically 0 to 15% below the measured edge of absorption, by our tests."], "values": {"refractive_index_at_long_wavelengths": 1.8, "electronic_permittivity": 3.25, "refractive_index_at_589_nm": 1.83, "refractive_index_at_589_nm_by_polarisation": {"along a": 1.79, "along b": 1.86, "along c": 1.85}, "birefringence_at_long_wavelengths": 0.06, "birefringence_at_589_nm": 0.064, "abbe_number": 37, "onset_of_direct_absorption_at_1_per_μm_eV": 5.26, "onset_above_band_gap_eV": 0.02, "onset_of_direct_absorption_at_10_per_μm_eV": 5.45, "direct_absorption_at_589_nm_per_μm": 0, "efficiency_of_an_ideal_solar_cell_0.5_μm_thick_by_direct_absorption_percent": 0.0}, "structure": {"cell": {"a": 10.479, "b": 7.288, "c": 5.482}, "sites": [["Rb", "8g", 0.1618, 0.1496, 0.25], ["Ti", "4c", 0, 0.581, 0.25], ["O", "4c", 0, 0.8234, 0.25], ["O", "8e", 0.3795, 0, 0]], "relaxed_in": "r²SCAN", "starting_structure": "a calculated one from the Open Quantum Materials Database"}, "ground_state": {"method": "r²SCAN", "program": "dft", "energy_above_hull_meV_per_atom": 0, "magnetic_order": "none"}, "notes_on_the_results": {"notes": ["Every transition is moved up by 1.20 eV, which makes the least direct gap 5.23 eV, as in HSE06. That is also its band gap.", "The transition across r²SCAN's least direct gap, at the zone-boundary point k = (1, 0, 0), is weak: its Kane energy 2|p|²/m is 0.53 eV, as a mean over polarisations (0.00 along a, 0.00 along b and 1.6 along c). That is summed over the 2 transitions within about 0.03 eV of the lowest. The first transition at that point whose mean Kane energy is 1 eV or more lies 0.92 eV higher.", "Some polarisation reaches 1 per μm at 5.23 eV, and at 6.10 eV all of them do, a spread of 0.87 eV. By axis, it is first reached at 5.35 eV along a, 6.10 eV along b and 5.23 eV along c.", "Up to 12 eV, the mean ε₂, smoothed by 0.1 eV, has 5 peaks, of which the lowest in energy and the most prominent are 1.2 at 5.8 eV, 4.3 at 7.1 eV, 5.5 at 8.5 eV and 5.1 at 9.0 eV."]}, "run_times": {"this_property": ["HSE06 single point with band energies (12 atoms, 36 k-points, bands at 5 k-points): 22 s on 16 vCPUs (Intel Xeon).", "r²SCAN single point with independent-particle optics (12 atoms, 105 k-points, 101 bands, k·p interpolation between the k-points): 75 s on 4 vCPUs (Intel Xeon).", "r²SCAN single point with independent-particle optics (12 atoms, 105 k-points, 1 k-point for the optics, 34 empty bands): 25 s on 4 vCPUs (Intel Xeon).", "Together these used 13 vCPU-minutes."]}}